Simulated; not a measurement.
{"formula": "C17H22N2O2", "space_group": "P1", "property": "effective masses", "method": {"name": "r²SCAN+rVV10 without spin–orbit coupling or phonons, as the bare bands' conductivity masses, averaged over each edge's carriers at 300 K", "program": "The DFT code and BoltzTraP2 26.3.1"}, "notes": ["A carrier's mass is the harmonic mean over directions.", "The distance to the next band is the least at one k-point, among the states within 0.1 eV of the edge.", "Values are capped at 50 mₑ. A heavier mass is only rough, and the interpolation's noise can make it far too light.", "Coordinates of k are in the reciprocal axes of the conventional cell.", "The remaining notes are on the crystal's structure and ground state.", "In a crystal of molecules, the gap in r²SCAN+rVV10 was typically 35 to 45% narrower than by G₀W₀ in our tests."], "caution": "Some of these results are doubtful; see the notes after them.", "values": {"electron_mass_mₑ": 1.9, "electron_masses_by_direction_mₑ": {"at 15° from a": 0.97, "at 15° from the normal to the ac plane": 1.8, "normal to the ab plane": "over 50"}, "electron_density_of_states_mass_mₑ": 2.5, "effective_density_of_conduction_states_at_300_K_per_cm3": 9.7e+19, "conduction_bottom_at": "zone-boundary point k = (0, 0.5, 0.5)", "distance_to_the_next_conduction_band_eV": 0.33, "hole_mass_mₑ": 3.8, "hole_masses_by_direction_mₑ": {"at 2° from a": 1.6, "at 5° from the normal to the ac plane": 6.2, "normal to the ab plane": "over 50"}, "hole_density_of_states_mass_mₑ": 4.2, "effective_density_of_valence_states_at_300_K_per_cm3": 2.1e+20, "valence_top_at": "zone-boundary point k = (0.5, 0, 0)", "distance_to_the_next_valence_band_eV": 0.34}, "structure": {"cell": {"a": 4.748, "b": 5.764, "c": 13.151, "alpha": 84.87, "beta": 84.95, "gamma": 82.47}, "sites": [["C", "1a", 0, 0, 0], ["C", "1a", 0.0586, 0.6552, 0.4002], ["C", "1a", 0.1387, 0.2751, 0.3359], ["C", "1a", 0.1982, 0.4266, 0.4059], ["C", "1a", 0.2439, 0.0154, 0.5846], ["C", "1a", 0.2024, 0.1494, 0.94], ["C", "1a", 0.2728, 0.3503, 0.9791], ["C", "1a", 0.3243, 0.0944, 0.8434], ["C", "1a", 0.4139, 0.3566, 0.484], ["C", "1a", 0.4609, 0.4882, 0.9237], ["C", "1a", 0.5182, 0.2295, 0.7886], ["C", "1a", 0.5956, 0.6608, 0.1783], ["C", "1a", 0.5901, 0.4279, 0.8285], ["C", "1a", 0.8065, 0.5809, 0.2565], ["C", "1a", 0.8112, 0.5725, 0.7774], ["C", "1a", 0.866, 0.7311, 0.3269], ["C", "1a", 0.9459, 0.3514, 0.2626], ["H", "1a", 0.084, 0.924, 0.0722], ["H", "1a", -0.0382, 0.8556, 0.9569], ["H", "1a", 0.1028, 0.7761, 0.4537], ["H", "1a", 0.2432, 0.0959, 0.3394], ["H", "1a", 0.1789, 0.4, 0.0536], ["H", "1a", 0.2675, 0.9439, 0.8092], ["H", "1a", 0.3605, 0.4687, 0.5475], ["H", "1a", 0.3922, 0.5937, 0.2008], ["H", "1a", 0.5089, 0.6458, 0.9544], ["H", "1a", 0.6525, 0.0451, 0.5328], ["H", "1a", 0.6231, 0.3946, 0.4501], ["H", "1a", 0.6156, 0.1758, 0.7152], ["H", "1a", 0.5546, 0.8521, 0.1691], ["H", "1a", 0.6731, 0.5968, 0.104], ["H", "1a", 0.6514, 0.6634, 0.6358], ["H", "1a", 0.7582, 0.9093, 0.3254], ["H", "1a", 0.7618, 0.7541, 0.797], ["H", "1a", 0.7948, 0.1028, 1.0189], ["H", "1a", 0.8949, 0.4132, 0.6371], ["H", "1a", 0.9018, 0.2301, 0.209], ["H", "1a", 1.0099, 0.6775, 0.6409], ["H", "1a", 1.0202, 0.506, 0.804], ["O", "1a", 0.3129, 0.8109, 0.6286], ["O", "1a", 0.9968, 0.1264, 0.5948], ["N", "1a", 0.4487, 0.1101, 0.52], ["N", "1a", 0.8408, 0.5789, 0.664]], "relaxed_in": "r²SCAN+rVV10", "starting_structure": "a measured one from the Crystallography Open Database"}, "ground_state": {"method": "r²SCAN+rVV10", "program": "dft", "energy_above_hull_meV_per_atom": 105, "magnetic_order": "none"}, "notes_on_the_results": {"notes": ["Electrons, whose edge lies at the zone-boundary point k = (0, 0.5, 0.5): 0.97 mₑ at 15° from a, 1.80 at 15° from the normal to the ac plane and 540 normal to the ab plane, with a harmonic mean of 1.89. Their density-of-states mass, with all bands and valleys, is 2.47 mₑ. At the edge's own wavevector, the next band lies 0.44 eV higher. Among the states within 0.1 eV of the edge, that vertical distance falls to about 0.33 eV.", "Holes, whose edge lies at the zone-boundary point k = (0.5, 0, 0): 1.60 mₑ at 2° from a, 6.19 at 5° from the normal to the ac plane and 560 normal to the ab plane, with a harmonic mean of 3.80. Their density-of-states mass, with all bands and valleys, is 4.16 mₑ. At the edge's own wavevector, the next band lies 0.42 eV lower. Among the states within 0.1 eV of the edge, that vertical distance falls to about 0.34 eV.", "The remaining notes are on the crystal's structure and ground state.", "Its volume ends 6% smaller than in the measured structure from which it began. The calculation leaves out thermal and zero-point expansion."], "on_the_method": {"known_error": "We have no test on crystals of molecules or on bands as narrow as its holes', whose masses depend strongly on the functional, and whose real carriers often hop as small polarons."}}, "run_times": {"this_property": ["r²SCAN+rVV10 single point with band energies, 5 runs (43 atoms, 32 k-points): from 20 s (bands at 82 k-points) to 46 s (bands at 320 k-points) on 16 vCPUs (AMD EPYC), summing to 3.0 min.", "BoltzTraP2, band interpolation and Boltzmann transport (43 atoms, 4 bands, 612 irreducible k-points): 7 s on 4 vCPUs (AMD EPYC).", "Together these used 48 vCPU-minutes."]}}